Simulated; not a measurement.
{"material": "amorphous Si₆₈N₃₂ at 2.447 g/cm³", "nominal_atomic_percent": {"N": 32.0, "Si": 68.0}, "how_its_cells_were_made": "Learned potentials (NEPs) cooled 6 melts of about 100 atoms (starting temperature 3100 to 3300 K) at 5.5 to 23 K/ps, at the stated density. Of several coolings of each, the amorphous one of lowest energy was annealed by the learned potential PET-MAD. The amorphous ones were 5 from NEP89 and 1 from the NEP fitted to PBEsol. VASP, in r²SCAN+rVV10 without spin, then relaxed each glass's atoms at 0 K. Springs hindered gas molecules from forming while it was hot. The density is an input. So fast a quench leaves far more dangling bonds than a real film has, and the composition may really crystallise or unmix.", "cell": "Number 1 of 6. One cell's values scatter about the glass's.", "atoms_in_the_cell": {"N": 32, "Si": 68}, "structure": {"method": "A learned potential's quench, last relaxed in r²SCAN+rVV10 by our DFT code.", "cubic_cell_side_angstrom": 11.696, "positions_angstrom": {"N": [[2.19, 10.25, 5.43], [6.96, 4.6, 1.68], [7.79, 9.3, 9.46], [4.26, 4.09, 1.83], [1.77, 2.96, 1.35], [0.76, 5.66, 0.16], [11.09, 0.8, 1.88], [11.36, 6.89, 2.81], [8.91, 11.29, 1.79], [1.37, 10.18, 10.1], [8.9, 2.58, 1.42], [8.33, 8.99, 0.46], [7.95, 6.68, 10.56], [4.08, 1.18, 1.53], [10.56, 7.64, 11.63], [11.34, 9.78, 2.76], [2.31, 10.92, 2.71], [3.55, 10.31, 0.25], [5.69, 8.57, 11.2], [1.99, 5.56, 2.63], [11.21, 4.1, 2.19], [9.41, 5.07, 0.4], [11.2, 2.61, 11.53], [1.92, 8.27, 3.61], [7.17, 9.09, 2.66], [3.0, 7.91, 10.65], [1.6, 0.49, 0.32], [10.55, 5.72, 9.52], [4.56, 6.54, 1.26], [6.2, 11.14, 0.8], [1.31, 8.65, 0.97], [9.71, 1.05, 7.1]], "Si": [[8.62, 1.16, 4.43], [1.0, 3.33, 8.79], [7.55, 10.3, 1.46], [0.26, 7.21, 0.85], [10.05, 9.33, 11.47], [6.41, 0.2, 4.09], [4.53, 0.95, 5.3], [10.72, 8.49, 7.75], [4.87, 8.18, 5.22], [1.08, 4.54, 1.55], [9.05, 2.53, 6.27], [2.58, 8.58, 5.22], [10.18, 3.59, 0.83], [9.98, 6.13, 7.8], [10.08, 9.34, 5.67], [3.5, 2.79, 1.04], [2.17, 7.23, 9.21], [3.3, 4.69, 6.19], [4.46, 7.28, 11.36], [5.53, 11.26, 9.03], [7.17, 1.33, 9.09], [7.07, 5.31, 9.72], [10.6, 10.82, 1.59], [7.2, 2.9, 1.13], [10.37, 5.22, 3.27], [1.39, 0.26, 10.28], [5.18, 10.29, 11.3], [9.41, 1.2, 2.3], [1.14, 9.29, 8.54], [0.56, 1.72, 0.95], [8.41, 5.55, 1.82], [9.63, 6.28, 10.89], [9.42, 0.65, 8.78], [6.99, 3.02, 7.36], [4.81, 5.36, 10.09], [1.04, 3.49, 6.39], [10.41, 8.42, 3.38], [5.73, 7.43, 7.32], [6.52, 9.53, 4.24], [4.32, 3.09, 10.54], [7.81, 8.91, 6.05], [2.46, 11.61, 4.36], [5.44, 5.01, 0.86], [3.82, 6.12, 8.0], [3.73, 5.61, 2.51], [3.87, 0.41, 7.58], [2.27, 9.28, 11.33], [7.35, 8.3, 10.78], [6.68, 9.43, 8.08], [6.77, 4.8, 4.94], [6.71, 3.04, 10.57], [1.9, 10.98, 6.99], [5.21, 3.17, 5.8], [0.84, 1.09, 5.7], [10.61, 4.52, 5.88], [10.32, 0.11, 5.71], [1.42, 6.74, 6.22], [9.43, 9.9, 9.23], [8.38, 7.98, 2.09], [2.87, 1.86, 9.12], [11.23, 1.81, 9.92], [1.36, 9.46, 2.54], [0.6, 5.5, 9.99], [4.7, 5.93, 4.59], [5.81, 0.9, 1.82], [2.95, 11.6, 1.24], [1.25, 6.69, 3.75], [7.48, 5.57, 7.4]]}}, "density": {"method": "It's an input.", "g_per_cm3": 2.45}, "pressure": {"method": "The static pressure at that density, in r²SCAN+rVV10 by our DFT code.", "known_error": "It was within 1.5 GPa of VASP's in 19 films. It depends on the quench, and isn't a prediction of a deposited film's stress.", "gpa": -4.8}, "thermal_conductivity": {"method": "Calculated by the harmonic theory of Allen and Feldman, in r²SCAN+rVV10 without spin, by our plane-wave PAW DFT code. That relaxed the cell's atoms again at its volume, to 0.003 eV/Å, and found its force constants by perturbation theory, at 500 eV and the k-point (¼, ¼, ¼). They were interpolated to 4×4×4 wavevectors. The long-ranged forces of the Born charges are left out in this cell, where the filled and empty levels at that k-point, which may be a defect's, lie within 0.5 eV, and the levels there are smeared by 0.05 eV. A mode's diffusivity sums its couplings to the others by the heat flux, and we gave that sum's delta function a Gaussian's standard deviation of 1.3 meV, which is four spacings of the lower half of the modes. The modes have Bose–Einstein statistics, and the structure is frozen at every temperature. Anharmonicity, the long free paths of sound waves, any electrons' heat and a film's interfaces are left out.", "known_error": "It failed its check, and can read far too low. For 17 films of silicon nitride, silicon and carbon at room temperature, it gave a median 0.7 of the measured value, and 0.4 to 1.0 for eight in ten. It told them apart no better than one constant does. Hydrogenated silicon came out at a third of the measured value, and a bulk diamond-like carbon at under a tenth. Three carbon films read 0.8 to 1.5 at room temperature, and 0.4 to 0.9 at 100 K.", "cautions": ["Some of these results are doubtful; see the notes after them."], "at_300_k_w_per_m_k": 0.875, "along_x_y_and_z_at_300_k_w_per_m_k": [0.94, 1.02, 0.669], "by_temperature_w_per_m_k": {"100 K": 0.439, "150 K": 0.628, "200 K": 0.747, "250 K": 0.824, "300 K": 0.875, "400 K": 0.936, "500 K": 0.968, "600 K": 0.987}, "notes_on_the_results": {"cautions": ["In this cell, halving or doubling the Gaussian changes the value at 100 K by 14%."]}}, "run_times": ["r²SCAN+rVV10 relaxation, perturbation theory and Allen–Feldman sums in our DFT code (100 atoms): 708 s on 16 vCPUs (AMD EPYC)."]}